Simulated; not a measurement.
{"formula": "La2Ti2O7", "space_group": "Cmc2_1", "property": "Seebeck coefficient against doping and temperature", "of": {"carriers": "electrons"}, "method": {"name": "Boltzmann equation at a constant relaxation time, on r²SCAN's bands with spin–orbit coupling", "program": "The DFT code and BoltzTraP2 26.3.1", "known_error": "In our only tests with gaps over 1 eV in r²SCAN, on three oxides and TiCoSb, whose gaps reach 2.2 eV, it fell short of all 14 measured coefficients, typically by a third. Our checks add no k-points between the lines that a note describes, so a value can occasionally be off by several times what they show, above all where many bands cross near an edge, as in a supercell."}, "notes": ["Each mass is that of one parabolic band with as many electrons and the same conductivity or Seebeck coefficient.", "While one sign of carrier conducts, the coefficient depends on how the relaxation time changes with energy, and not on its length. The second set of values has scattering in proportion to the density of states, which in doped crystals missed measurements by more, nearly always falling short, and sometimes had the wrong sign.", "Doping only moves the Fermi level in the static crystal's bands, which is crude at 10²¹ per cm³. Phonon drag and polarons are left out, and whether the crystal can be so doped or so heated isn't calculated.", "The remaining notes are on the crystal's structure and ground state.", "A real form can lie above another if it is made at high pressure or temperature. DFT can also misrank two forms, as r²SCAN puts rutile above anatase, and hcp Co above bcc.", "In a wide-gap oxide of Ti, V, Nb, Ta, Mo or W, the gap in r²SCAN is typically 0 to 15% below the measured edge of absorption, by our tests."], "caution": "Some of these results are doubtful; see the notes after them.", "structure": {"cell": {"a": 3.909, "b": 25.591, "c": 5.581}, "sites": [["La", "4a", 0, 0.0525, 0], ["La", "4a", 0, 0.2022, 0.4169], ["Ti", "4a", 0, 0.337, 0.458], ["Ti", "4a", 0, 0.4392, 0.9972], ["O", "4a", 0, 0.0497, 0.527], ["O", "4a", 0, 0.1536, 0.9998], ["O", "4a", 0, 0.2805, 0.6734], ["O", "4a", 0, 0.2975, 0.1935], ["O", "4a", 0, 0.383, 0.8089], ["O", "4a", 0, 0.4077, 0.3166], ["O", "4a", 0, 0.4889, 0.7369]], "relaxed_in": "r²SCAN", "starting_structure": "a measured one from the Crystallography Open Database"}, "values": {"net_doping_per_cm3": [1e+18, 1e+19, 1e+20, 1e+21], "seebeck_coefficient_microvolt_per_K": {"300 K": [-588, -391, -203, -85], "600 K": [-696, -498, -304, -135], "900 K": [-749, -550, -354, -167]}, "seebeck_coefficient_with_scattering_by_density_of_states_microvolt_per_K": {"300 K": [-536, -339, -154, -23], "600 K": [-633, -435, -242, -100], "900 K": [-703, -505, -310, -148]}, "seebeck_coefficient_by_axis_microvolt_per_K": {"a": {"300 K": [-599, -402, -213, -95], "600 K": [-710, -512, -318, -146], "900 K": [-760, -562, -365, -175]}, "b": {"300 K": [-510, -312, -118, -29], "600 K": [-599, -401, -207, -41], "900 K": [-657, -459, -263, -90]}, "c": {"300 K": [-573, -375, -182, -25], "600 K": [-641, -442, -245, -54], "900 K": [-677, -478, -280, -82]}}, "conductivity_over_relaxation_time_1e18_per_ohm_m_s": {"300 K": [0.014, 0.14, 1.4, 11], "600 K": [0.012, 0.12, 1.1, 9.9], "900 K": [0.01, 0.1, 1.0, 9.2]}, "conductivity_over_relaxation_time_by_axis_1e18_per_ohm_m_s": {"a": {"300 K": [0.031, 0.31, 3.1, 28], "600 K": [0.029, 0.29, 2.8, 26], "900 K": [0.027, 0.27, 2.7, 25]}, "b": {"300 K": [0.0028, 0.027, 0.2, 0.56], "600 K": [0.0011, 0.011, 0.096, 0.4], "900 K": [0.00063, 0.0062, 0.058, 0.32]}, "c": {"300 K": [0.0086, 0.086, 0.8, 3.9], "600 K": [0.0054, 0.053, 0.5, 2.8], "900 K": [0.0035, 0.035, 0.33, 2.1]}}, "fermi_level_above_the_conduction_band_bottom_eV": {"300 K": [-0.11, -0.05, 0.02, 0.14], "600 K": [-0.29, -0.17, -0.04, 0.11], "900 K": [-0.49, -0.31, -0.13, 0.08]}, "conductivity_mass_in_electron_masses": {"300 K": [2.0, 2.0, 2.1, 2.6], "600 K": [2.4, 2.4, 2.5, 2.8], "900 K": [2.7, 2.8, 2.8, 3.0]}, "seebeck_mass_in_electron_masses": {"300 K": [2.1, 2.1, 2.1, 3.0], "600 K": [2.4, 2.4, 2.4, 2.6], "900 K": [2.4, 2.4, 2.4, 2.4]}, "highest_power_factor_over_relaxation_time_1e10_W_per_m_K2_s": {"300 K": 7.7, "600 K": 18, "900 K": 26}, "doping_at_that_power_factor_per_cm3": {"300 K": 1e+21, "600 K": 8e+20, "900 K": 1e+21}, "seebeck_coefficient_at_that_power_factor_microvolt_per_K": {"300 K": -85, "600 K": -148, "900 K": -170}, "with_a_coefficient_of_at_least_100_microvolt_per_K": {"highest_power_factor_over_relaxation_time_1e10_W_per_m_K2_s": {"300 K": 7.1}, "doping_at_that_power_factor_per_cm3": {"300 K": 6e+20}, "seebeck_coefficient_at_that_power_factor_microvolt_per_K": {"300 K": -100}}, "gap_of_these_bands_eV": 3.28}, "ground_state": {"method": "r²SCAN", "program": "dft", "energy_above_hull_meV_per_atom": 7, "magnetic_order": "none"}, "notes_on_the_results": {"notes": ["The bands have a gap of 3.28 eV, against a gap of 3.28 eV without spin–orbit coupling. r²SCAN puts empty f bands too low and filled ones too high, so these results would be unreliable if the narrow f bands of La lay near a band edge, which this calculation doesn't tell.", "The sums count the calculated bands' states within 1.2 eV of the band edges, with BoltzTraP2's limit on the Fermi function's argument (fd._FD_XMAX) set to 60. For the second set, our script finds the mean squared velocity at each energy in bins of 0.005 meV, on up to eight randomly shifted k-meshes.", "BoltzTraP2 interpolated the bands from 486 k-points that symmetry leaves distinct, and misses further points near the edges by about 1 meV. The crystal's lattice planes lie up to 12.8 Å apart, so each k-point near a band edge was put on a line of 16 across the zone, at right angles to those planes. As a check, the sums were repeated with lines of half as many, and with a Fourier series that is smoother from one line to the next, each time with other random shifts. That changes the given tables of Seebeck coefficients and conductivities by 2% or less, with a coefficient's size taken as at least 86 μV/K and at most 500.", "The values without an axis are for grains of all orientations side by side. It can conduct under 5% as well along b as it does at best, so the coefficient there is of little use.", "The highest power factor is sought among the dopings of 10¹⁷ to 10²¹ per cm³ that give the coefficient the carriers' own sign, and leave the Fermi level within 0.5 eV of the gap. At 300 K it is still rising at one of those limits. At 300 K its coefficient is under 100 μV/K in size, so the carriers' own conduction of heat would leave a poor thermoelectric.", "The remaining notes are on the crystal's structure and ground state.", "The crystal lies 7 meV per atom above another structure of this formula, a measured one (COD 1001022) in space group P2_1."]}, "run_times": {"this_property": ["r²SCAN+SOC single point with band energies, 4 runs (22 atoms, 40 k-points): from 47 s (bands at 43 k-points) to 2.9 min (bands at 191 k-points) on 16 vCPUs, summing to 8.0 min.", "BoltzTraP2, band interpolation and Boltzmann transport, 3 runs (22 atoms, 46 bands): from 48 s (272 irreducible k-points) to 57 s (486 irreducible k-points) on 4 vCPUs (AMD EPYC), summing to 2.6 min.", "Together these used 2.3 vCPU-hours."]}}